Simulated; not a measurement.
{"formula": "NiCr2S4", "space_group": "C2/m", "property": "orbital make-up of the electronic states", "method": {"name": "r²SCAN, with Löwdin's projections of the states", "program": "our DFT code", "known_error": "In our tests on 61 crystals, our DFT code and VASP agreed within 0.05 eV on a centre and 1 point on a share nine times in ten, but another choice of orbitals often changes a share by 10 to 60% of itself, and typically moves a centre by 0.1 eV, or by 0.3 for an early metal's d and 0.7 for a metal's p."}, "notes": ["Our DFT code projects the states on free atoms' orbitals, made orthogonal by Löwdin's method, and our own script averages over energy, so counts and shares are approximate.", "A shell's centre is the mean energy of the middle 80% of its filled states, over all its element's atoms, and its marks are the means around their 10% and 90% points. Its count includes its share of the bonds, so a formally empty shell has one too.", "Energies are from the valence-band top, and states are counted down to −12 eV, or −17 for Cr 3d and S 3p. A shell may have gaps between its marks, so its centre is a mean and needn't be a level. Weight in a distant band can pull a mark far out, and the centre too.", "The shares of the highest filled and the lowest empty state are means over any states that are degenerate with them. Those within 0.3 eV can differ, since a flatter band nearby can outweigh that state.", "The rest of the states lies in shells that aren't named, such as most elements' outer s, or in no orbital, as between the atoms. Most metals' empty p shells aren't projected on, so their neighbours' counts and shares take in part of that weight.", "The remaining notes are on the crystal's structure and ground state.", "A non-collinear magnetic order, of which none was calculated, may be lower.", "r²SCAN's large moments can open a gap in a chalcogenide or pnictide of Fe, Co or Ni that is really a metal, as FeSe is, though a real gap may also be over twice as wide.", "r²SCAN can choose the wrong magnetic order, or give one to a crystal that really has none."], "caution": "The crystal's structure or ground state is in some doubt; see the notes after the results.", "values": {"filled_shells": {"Ni 3d": {"electrons_per_atom": 8.5, "centre_eV": -2.74, "lower_mark_eV": -4.9, "upper_mark_eV": -1.3}, "Cr 3d": {"electrons_per_atom": 4.8, "centre_eV": -2.47, "lower_mark_eV": -6.0, "upper_mark_eV": -0.9}, "S 3p": {"electrons_per_atom": 4.7, "centre_eV": -3.57, "lower_mark_eV": -5.8, "upper_mark_eV": -1.1}}, "shares_within_0.3_eV_of_the_valence_band_top_percent": {"S 3p": 64, "Cr 3d": 20, "Ni 3d": 12, "the rest": 3}, "shares_within_0.3_eV_of_the_conduction_band_bottom_percent": {"Ni 3d": 46, "S 3p": 26, "Cr 3d": 23, "the rest": 5}, "shares_of_the_highest_filled_state_percent": {"S 3p": 67, "Ni 3d": 20, "Cr 3d": 9, "the rest": 3}, "shares_of_the_lowest_empty_state_percent": {"Ni 3d": 51, "S 3p": 23, "Cr 3d": 22, "the rest": 3}}, "structure": {"cell": {"a": 12.468, "b": 3.445, "c": 5.898, "beta": 116.99}, "sites": [["Ni", "2a", 0, 0, 0], ["Cr", "4i", 0.262, 0, 0.2817], ["S", "4i", 0.1208, 0, 0.4475], ["S", "4i", 0.3656, 0, 0.0214]], "relaxed_in": "r²SCAN", "starting_structure": "a measured one from the Crystallography Open Database"}, "ground_state": {"method": "r²SCAN", "program": "our DFT code", "energy_above_hull_meV_per_atom": 0, "magnetic_order": "antiferromagnetic", "kind_of_order_is_decided_in_this_method": false}, "notes_on_the_results": {"notes": ["The remaining notes are on the crystal's structure and ground state.", "The magnetic order is undecided, since the lowest states are too close to rank with confidence."]}, "run_times": {"this_property": ["Our DFT code, r²SCAN single point with density of states (14 atoms, 9×9×9 k-mesh, 17×17×17 k-mesh for the density of states, spin-polarised): 3.3 min on 16 vCPUs (AMD EPYC)."]}}